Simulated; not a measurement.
{"material": "amorphous Al₀.₅Zr₀.₅O₁.₂₇N₀.₃₂ on monolayer MoTe₂", "family": "amorphous insulators on monolayer channels", "design": {"channel": "MoTe2", "host": "Al", "guest": "Zr", "share": 0.5, "nitrogen": 0.2}, "what": "one cell of amorphous Al₀.₅Zr₀.₅O₁.₂₇N₀.₃₂", "formula": "Al22Zr22N14O56", "method": "Quenched from the melt with the learned potential PET-MAD, which also gave the vibrations, and relaxed with its cell in r²SCAN (our DFT code). The gap with vibrations is from one snapshot, so its difference from the gap at rest is noisy. A gap is at Γ. It passes over one filled level for every 20 anions, and up to as many empty ones that are spread over fewer than ten atoms. The optical permittivity is from r²SCAN in VASP.", "check_against_measurements": {"summary": "This method failed its check, against 20 barriers for holes by photoemission on MoS₂ and WS₂ of one or more layers. A change of insulator was 1.31 eV off (root mean square), where 0.5 was allowed and predicting no change gives 1.28. The values were 1.0 eV off, and the worst, one each of TiO₂ and ZnO, 2.5 eV. Three changes of channel on silica were 0.95 eV off, against 0.57. Six conduction edges by internal photoemission were from 0.4 eV too low to 1.4 eV too high. These figures are from before hydrogen was tethered to the anions in the melt. The channel's gap, which the barrier for electrons subtracts, is unchecked, as are the density, the permittivity and the bonds.", "properties": {}}, "caveats": ["By our own rule, a cell is partly crystallised if its cations' strongest Bragg peak is over half a perfect crystal's. Glassy ones have 0.15 to 0.4 of it, and some lie between.", "The hybrid's gaps of these glasses can miss those of real films by about 2 eV either way. Silica's is 9.9 eV against a measured 8.9 (Afanas'ev and Stesmans, 2000)."], "quench_ps": 13.8, "partly_crystallised": false, "density_g_cm3": 4.284, "optical_permittivity_zz": 4.141, "gap_ev": {"r2scan": 3.5, "hse06": 4.341, "dielectric_dependent_pbe0": 5.025, "dielectric_dependent_pbe0_with_vibrations": 4.914}, "cations": {"Al": {"anions_around": 4.318, "median_bond_angstrom": 1.805}, "Zr": {"anions_around": 6.227, "median_bond_angstrom": 2.159}}, "largest_force_left_ev_angstrom": 0.036, "structure_from_learned_potential": {"lattice_angstrom": [[11.273, 0.0, 0.0], [0.0, 11.273, 0.0], [0.0, 0.0, 11.273]], "sites_fractional": [["O", 0.4157, 0.2462, 0.5986], ["O", 0.7858, 0.6738, 0.9501], ["O", 0.1349, 0.3005, 0.1755], ["Al", 0.5191, 0.132, 0.6521], ["O", 0.1376, 0.4569, 0.899], ["Zr", 0.6194, 0.0094, 0.893], ["Al", 0.6595, 0.7595, 0.9584], ["O", 0.6662, 0.8681, 0.5662], ["Zr", 0.4965, 0.302, 0.4334], ["Zr", 0.6183, 0.2876, 0.9178], ["O", 0.2803, 0.8151, 0.6268], ["O", 0.6037, 0.1232, 0.0378], ["N", 0.0619, 0.9907, 0.1488], ["N", 0.018, 0.2063, 0.993], ["O", 0.5882, 0.4124, 0.5506], ["Zr", 0.1585, 0.6776, 0.191], ["Al", 0.3854, 0.6586, 0.994], ["Zr", 0.7239, 0.0406, 0.4936], ["O", 0.8449, 0.1546, 0.1416], ["Zr", 0.1421, 0.9906, 0.3254], ["O", 0.6467, 0.9403, 0.342], ["Al", 0.4004, 0.0568, 0.2887], ["Al", 0.7919, 0.3175, 0.4161], ["Al", 0.1727, 0.2579, 0.3245], ["O", 0.7602, 0.551, 0.194], ["N", 0.0512, 0.7248, 0.0491], ["O", 0.3668, 0.4894, 0.5499], ["O", 0.2186, 0.3798, 0.7081], ["Al", 0.9125, 0.1238, 0.2886], ["O", 0.0022, 0.5183, 0.2013], ["N", 0.5211, 0.6625, 0.6975], ["O", 0.3594, 0.5044, 0.0131], ["Al", 0.5982, 0.8935, 0.1931], ["O", 0.9051, 0.9572, 0.9596], ["N", 0.0485, 0.5875, 0.4479], ["O", 0.7646, 0.7017, 0.4207], ["Zr", 0.1266, 0.7474, 0.4758], ["O", 0.4494, 0.9503, 0.1799], ["Al", 0.6373, 0.8, 0.4275], ["N", 0.2569, 0.5302, 0.241], ["O", 0.9027, 0.324, 0.2859], ["Al", 0.6403, 0.455, 0.2088], ["N", 0.0914, 0.8073, 0.3055], ["O", 0.6603, 0.3463, 0.3289], ["O", 0.954, 0.3089, 0.7708], ["Zr", 0.3293, 0.0562, 0.826], ["Al", 0.8775, 0.4366, 0.8236], ["Al", 0.3641, 0.3771, 0.6582], ["Al", 0.649, 0.7649, 0.6875], ["N", 0.3278, 0.7463, 0.1302], ["O", 0.3067, 0.7466, 0.8915], ["O", 0.8724, 0.0229, 0.6012], ["Zr", 0.972, 0.3451, 0.1161], ["O", 0.6639, 0.8448, 0.8218], ["Al", 0.2189, 0.7557, 0.7677], ["Zr", 0.1798, 0.1405, 0.0664], ["O", 0.8504, 0.4617, 0.4564], ["O", 0.7449, 0.6349, 0.6659], ["O", 0.9066, 0.4529, 0.9812], ["Zr", 0.4207, 0.6653, 0.2828], ["O", 0.6594, 0.8936, 0.0488], ["O", 0.4516, 0.4051, 0.7898], ["O", 0.7708, 0.1564, 0.3537], ["O", 0.4226, 0.0082, 0.6624], ["Zr", 0.614, 0.501, 0.6958], ["Al", 0.978, 0.4622, 0.3573], ["O", 0.4966, 0.1599, 0.824], ["O", 0.059, 0.1489, 0.3547], ["O", 0.7693, 0.1557, 0.8958], ["O", 0.9629, 0.5307, 0.7205], ["O", 0.9958, 0.0937, 0.7706], ["Zr", 0.2311, 0.4912, 0.4197], ["O", 0.5349, 0.6822, 0.9927], ["Al", 0.3613, 0.8908, 0.0441], ["O", 0.2006, 0.6205, 0.6938], ["Zr", 0.6599, 0.1987, 0.1884], ["N", 0.7197, 0.3906, 0.8072], ["O", 0.5003, 0.7298, 0.4469], ["Zr", 0.0303, 0.9507, 0.6604], ["O", 0.6046, 0.7449, 0.2483], ["O", 0.097, 0.3693, 0.4066], ["O", 0.6669, 0.0834, 0.701], ["Zr", 0.3903, 0.6714, 0.5792], ["N", 0.3235, 0.323, 0.3585], ["Zr", 0.2945, 0.3809, 0.9024], ["O", 0.5752, 0.1405, 0.5008], ["N", 0.4953, 0.5017, 0.258], ["Al", 0.2943, 0.9688, 0.5735], ["O", 0.9773, 0.7779, 0.5913], ["Zr", 0.8336, 0.1732, 0.7115], ["O", 0.7981, 0.2403, 0.5545], ["O", 0.2594, 0.1111, 0.2373], ["O", 0.5038, 0.1738, 0.2816], ["O", 0.3288, 0.9937, 0.416], ["O", 0.9105, 0.9735, 0.3339], ["Al", 0.0632, 0.2198, 0.8369], ["Al", 0.7499, 0.6835, 0.2687], ["Zr", 0.361, 0.4009, 0.1834], ["Al", 0.118, 0.4985, 0.7471], ["O", 0.2189, 0.2026, 0.8657], ["Al", 0.8881, 0.1053, 0.9968], ["O", 0.3296, 0.2721, 0.0455], ["N", 0.6361, 0.3484, 0.0863], ["Zr", 0.066, 0.8898, 0.9787], ["O", 0.4547, 0.9479, 0.9235], ["O", 0.2061, 0.0295, 0.6945], ["O", 0.8526, 0.7653, 0.1889], ["Zr", 0.9004, 0.6221, 0.0642], ["Al", 0.9591, 0.8724, 0.2259], ["O", 0.0918, 0.8435, 0.7977], ["N", 0.24, 0.9866, 0.9784], ["Zr", 0.8918, 0.6179, 0.5574], ["N", 0.2836, 0.6749, 0.4139], ["O", 0.1293, 0.944, 0.5075]]}, "structure_after_r2scan": {"lattice_angstrom": [[11.313, -0.208, -0.173], [-0.208, 11.4, 0.331], [-0.173, 0.331, 11.112]], "sites_fractional": [["O", 0.4194, 0.2479, 0.6065], ["O", 0.7808, 0.6672, 0.9451], ["O", 0.1416, 0.3051, 0.1785], ["Al", 0.5226, 0.1336, 0.6608], ["O", 0.1343, 0.4061, 0.8478], ["Zr", 0.6311, 0.9974, 0.9065], ["Al", 0.6506, 0.7412, 0.9547], ["O", 0.6641, 0.8635, 0.5613], ["Zr", 0.4986, 0.3024, 0.4338], ["Zr", 0.6275, 0.2871, 0.9136], ["O", 0.279, 0.8163, 0.6237], ["O", 0.6305, 0.064, 0.0942], ["N", 0.0425, 0.9978, 0.1295], ["N", 0.0278, 0.2142, 0.992], ["O", 0.5923, 0.413, 0.5434], ["Zr", 0.16, 0.6784, 0.2014], ["Al", 0.3766, 0.6611, 0.9938], ["Zr", 0.7126, 0.0385, 0.5112], ["O", 0.8626, 0.163, 0.152], ["Zr", 0.1425, 0.9948, 0.3262], ["O", 0.6494, 0.9515, 0.34], ["Al", 0.4022, 0.0534, 0.2897], ["Al", 0.7955, 0.3184, 0.425], ["Al", 0.1625, 0.2717, 0.3376], ["O", 0.7512, 0.5556, 0.1906], ["N", 0.0505, 0.7327, 0.0524], ["O", 0.382, 0.5026, 0.5529], ["O", 0.1981, 0.392, 0.6301], ["Al", 0.9142, 0.1192, 0.3041], ["O", 0.0049, 0.523, 0.2003], ["N", 0.5213, 0.6633, 0.7026], ["O", 0.3251, 0.5112, 0.0136], ["Al", 0.6029, 0.9165, 0.1821], ["O", 0.9072, 0.9769, 0.93], ["N", 0.0491, 0.5912, 0.4482], ["O", 0.7626, 0.7055, 0.4147], ["Zr", 0.1294, 0.7505, 0.4785], ["O", 0.445, 0.9471, 0.1893], ["Al", 0.6385, 0.8041, 0.4158], ["N", 0.2598, 0.5336, 0.253], ["O", 0.8983, 0.3326, 0.2889], ["Al", 0.6393, 0.4446, 0.2033], ["N", 0.1021, 0.8172, 0.3001], ["O", 0.6634, 0.339, 0.333], ["O", 0.9309, 0.3083, 0.7804], ["Zr", 0.3345, 0.0585, 0.8297], ["Al", 0.8724, 0.4408, 0.8223], ["Al", 0.3522, 0.3735, 0.645], ["Al", 0.6513, 0.7633, 0.689], ["N", 0.3303, 0.7426, 0.1305], ["O", 0.3002, 0.7453, 0.8849], ["O", 0.8683, 0.0154, 0.6112], ["Zr", 0.9728, 0.3401, 0.1182], ["O", 0.6582, 0.8414, 0.8215], ["Al", 0.2097, 0.7531, 0.7617], ["Zr", 0.1885, 0.1458, 0.0595], ["O", 0.8494, 0.4648, 0.4557], ["O", 0.7425, 0.6386, 0.6602], ["O", 0.9169, 0.4581, 0.9802], ["Zr", 0.4237, 0.6571, 0.284], ["O", 0.66, 0.8665, 0.0442], ["O", 0.4323, 0.4041, 0.7843], ["O", 0.7811, 0.1519, 0.3698], ["O", 0.4249, 0.0095, 0.671], ["Zr", 0.6069, 0.5064, 0.6854], ["Al", 0.9734, 0.469, 0.3564], ["O", 0.5064, 0.1596, 0.8309], ["O", 0.0624, 0.1502, 0.3562], ["O", 0.7476, 0.1602, 0.9001], ["O", 0.9574, 0.5282, 0.7101], ["O", 0.019, 0.1194, 0.7474], ["Zr", 0.2254, 0.4948, 0.4387], ["O", 0.5275, 0.6587, 0.992], ["Al", 0.36, 0.8955, 0.0577], ["O", 0.1942, 0.6214, 0.6869], ["Zr", 0.6657, 0.189, 0.2076], ["N", 0.7099, 0.4111, 0.8113], ["O", 0.503, 0.7276, 0.4439], ["Zr", 0.0336, 0.9627, 0.6577], ["O", 0.6041, 0.7583, 0.2484], ["O", 0.0883, 0.3765, 0.4076], ["O", 0.6667, 0.0698, 0.7044], ["Zr", 0.3922, 0.6808, 0.5797], ["N", 0.3167, 0.3215, 0.3736], ["Zr", 0.3034, 0.3819, 0.9065], ["O", 0.5719, 0.1434, 0.5063], ["N", 0.4963, 0.4913, 0.2533], ["Al", 0.2974, 0.9717, 0.5783], ["O", 0.9784, 0.7764, 0.5808], ["Zr", 0.8389, 0.161, 0.7254], ["O", 0.7962, 0.2379, 0.5686], ["O", 0.2624, 0.0955, 0.2255], ["O", 0.4993, 0.1766, 0.2825], ["O", 0.3293, 0.9967, 0.4212], ["O", 0.9268, 0.9678, 0.332], ["Al", 0.0697, 0.2477, 0.8321], ["Al", 0.7416, 0.6867, 0.2603], ["Zr", 0.3474, 0.4011, 0.1956], ["Al", 0.1097, 0.4894, 0.7078], ["O", 0.2307, 0.2049, 0.8626], ["Al", 0.9288, 0.0869, 0.0347], ["O", 0.3364, 0.2763, 0.0532], ["N", 0.6429, 0.3308, 0.0894], ["Zr", 0.0653, 0.8928, 0.9684], ["O", 0.4568, 0.9508, 0.9366], ["O", 0.2126, 0.0266, 0.6965], ["O", 0.857, 0.7625, 0.1865], ["Zr", 0.8986, 0.6224, 0.0651], ["Al", 0.9625, 0.8709, 0.2223], ["O", 0.0866, 0.8408, 0.79], ["N", 0.2387, 0.9865, 0.983], ["Zr", 0.885, 0.6248, 0.5487], ["N", 0.2812, 0.6795, 0.4111], ["O", 0.1304, 0.9487, 0.5076]]}, "run_times": ["r²SCAN and HSE06 on the channel in our DFT code, 2 runs (3 to 12 atoms): 17 to 235 s each on 16 vCPUs (AMD EPYC, Intel Xeon).", "melt, quench and vibrations of the glass with PET-MAD, 6 runs (114 atoms): 2,313 to 2,635 s each on 4 vCPUs (AMD EPYC).", "r²SCAN relaxation of the glass in our DFT code, 6 runs (114 atoms): 119 to 658 s each on 16 vCPUs (AMD EPYC).", "levels of the glass in our DFT code, once with HSE06 and twice with dielectric-dependent PBE0, 6 runs (114 atoms): 182 to 425 s each on 16 vCPUs (AMD EPYC, Intel Xeon).", "melt and quench of the film with PET-MAD, 16 runs (167 atoms): 1,622 to 3,018 s each on 4 vCPUs (AMD EPYC, Intel Xeon).", "relaxation of the sheet on the film with PET-MAD and D3, 16 runs (203 atoms): 505 to 821 s each on 4 vCPUs (AMD EPYC).", "r²SCAN+rVV10 relaxation of the stack in our DFT code, 16 runs (203 atoms): 122 to 221 s each on 16 vCPUs (AMD EPYC, Intel Xeon)."]}